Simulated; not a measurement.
{"fragment": "CH2CHOH", "formula": "C2H4O", "face": "Co(0001)", "about": "Part of a network of reactions for the thermal atomic layer deposition of Co on itself. The slab was cut from the crystal at rev-vdW-DF2's lattice (a = 2.478, c = 4.003 Å), and is 6.0 Å thick, with its lowest 50% of atoms held. It's a magnet in rev-vdW-DF2, with up to 1.7 μB on an atom, and the learned potentials that proposed its structures take no spin. In rev-vdW-DF2's tests of this slab with Cl, CO and an adatom, a finer k-mesh than the energies' moved an energy of adsorption by up to 0.02 eV (1.2%), a wider cell (where the site was the same) by 0.01 eV (0.7%), and more held layers by 0.02 eV (0.9%), where the percentages are of those energies' mean size. r²SCAN+rVV10 makes the clean slab a stronger magnet than rev-vdW-DF2 does (1.80 μB an atom against 1.67), and can stand apart on it: counted from CH₄ and H₂, it puts a C atom 0.67 eV higher, against at most 0.13 on the pure metals without spin.", "method": "Plane-wave PAW DFT. rev-vdW-DF2 made the structures and vibrations, from starts that learned potentials proposed, and r²SCAN+rVV10, optB88-vdW and RPBE are single points on those structures. optB88-vdW is close kin to rev-vdW-DF2, so their agreement shows little, and RPBE has no dispersion, so it binds large fragments too weakly. A star marks what is adsorbed. Each fragment is alone in its cell on a clean face, where a film that grows is crowded and rough. Energies are electronic, with no zero-point energy unless they say so. The slab is Co64, with its lowest 32 atoms held, in a cell of 0.85 nm² by 22.5 Å, with a dipole correction. Its k-mesh is 2×2 shifted for structures and 3×3 shifted for energies, which are extrapolated from a Gaussian smearing of 0.2 eV. Each energy had a search for lower electronic states. rev-vdW-DF2's also tested for a magnet, and the other methods have spin only where it found one. Free molecules and solids were relaxed in rev-vdW-DF2 too, in cells and meshes of their own, and each method has one cutoff for them and the slab. Atoms count as bonded within 1.22 times the sum of their covalent radii plus 0.1 Å, and hollows of different stacking aren't told apart. Wavenumbers are with the slab held still, so by the reduced mass the stretch of a bond to one of its atoms is too low, by up to about half where that atom is much the lighter.", "search": "The learned potential PET-MAD relaxed 112 starts, which were made by docking it at random sites. It then tried 64 changes to the lowest. Another learned potential relaxed 144 more starts. DFT relaxed 5 of the proposed structures.", "known_errors": ["Against 9 binding energies of H, O and small molecules on Ru, Rh and Ir, derived from measurements, the mean absolute error was 0.33 eV (29% of the mean size) in rev-vdW-DF2, 0.49 (43%) in r²SCAN+rVV10, 0.33 (29%) in optB88-vdW and 0.29 (25%) in RPBE. In rev-vdW-DF2, all of them were too strong. RPBE's error is mostly that of NH₃ and two alkanes, which it binds too weakly or not at all. In rev-vdW-DF2, 7 differences between them of over 0.2 eV (0.61 on average) were 25% off, and 100% had the right sign. So rev-vdW-DF2 missed our pass mark (0.2 eV and 25%, with differences under 50% off and 85% right in sign). Trends between faces are barely tested. No measured case had a halogen, a precursor or a large ligand, or was on Mo or a compound.", "A random 75 early fragments were searched again, about three times as hard and from another seed. In rev-vdW-DF2 that found a state over 0.1 eV lower (3% of a mean formation energy) in 6 of them, by at most 0.8 eV. The larger ones among them had had about 50 to 65 starts on PET-MAD, where later ones have 112."], "adsorption_energy_eV": {"reaction": "CH2CHOH(g) → CH2CHOH*", "rev-vdW-DF2": -1.11, "r²SCAN+rVV10": -1.26, "optB88-vdW": -1.01, "RPBE": 0.02, "range": "1.28 eV, 151% of their mean size (0.25 eV without RPBE)", "signs": "too near zero to tell"}, "formation_energy_eV": {"reaction": "2 CH4(g) + H2O(g) → CH2CHOH* + 3 H2(g)", "rev-vdW-DF2": 1.84, "r²SCAN+rVV10": 2.02, "optB88-vdW": 1.9, "RPBE": 3.18, "range": "1.34 eV, 60% of their mean size (0.18 eV without RPBE)", "signs": "agree"}, "desorption": {"about": "Whole, by detailed balance with an ideal gas, assuming that every collision sticks with no barrier, on 15 sites a nm². It may react sooner. The adsorbate's atoms vibrate harmonically on a rigid slab, with imaginary modes and those under 50 cm⁻¹ raised to that, which understates the entropy of what is loosely bound.", "°C": [200, 300, 400], "rev-vdW-DF2_zero_point_change_on_adsorbing_eV": -0.01, "free_energy_of_adsorption_at_10_Pa_eV": {"rev-vdW-DF2": [0.18, 0.45, 0.72], "r²SCAN+rVV10": [0.04, 0.31, 0.58], "optB88-vdW": [0.28, 0.55, 0.82]}, "log10_rate_constant_per_s": {"rev-vdW-DF2": [6.0, 8.0, 9.4], "r²SCAN+rVV10": [4.5, 6.7, 8.3], "optB88-vdW": [7.1, 8.9, 10.1], "range": [2.6, 2.2, 1.8]}, "unbound_at_this_structure_or_too_weakly_bound_for_a_rate_in": ["RPBE"]}, "in_rev-vdW-DF2": {"bonded": "C to 3 Co; C to 1 Co", "bonds_to_the_slab_Å": {"C1–Co(s)": [2.1, 2.17, 2.3], "C4–Co(s)": [1.97]}, "own_bonds_Å": {"C1–H2": 1.14, "C1–H3": 1.11, "C1–C4": 1.45, "C4–H5": 1.09, "C4–O6": 1.43, "O6–H7": 0.98}, "bader_charge_e": -0.35, "bader_charges_e": {"C1": -0.3, "H2": 0.03, "H3": 0.05, "C4": 0.31, "H5": 0.06, "O6": -1.05, "H7": 0.56}, "work_function_eV": {"clean": 5.21, "with_it": 4.39}, "d_band_centre_of_the_bonded_atoms_when_clean_eV": -1.39, "moment_of_the_cell_μB": {"clean": 106.89, "with_it": 105.77}, "largest_move_of_a_slab_atom_Å": 0.11, "wavenumbers_cm-1": "106 124 200 223 337 459 482 496 678 792 871 1021 1044 1079 1181 1293 1358 2568 2895 3034 3522", "poses_and_their_eV_above_it_on_the_structures_mesh": [["C to 3 Co; C to 1 Co", 0.0], ["C to 3 Co; C to 1 Co", 0.06], ["C to 1 Co (×2); O to 1 Co", 0.13]], "structure_Å": "C1 0.00 0.00 1.69; H2 -1.05 0.38 1.89; H3 0.13 -0.99 2.16; C4 1.00 1.00 2.01; H5 1.83 0.77 2.68; O6 0.43 2.29 2.23; H7 1.16 2.93 2.38; Co(s) 0.02 -1.59 0.02; Co(s) -1.27 0.53 0.02; Co(s) 1.26 0.57 0.11"}, "run_times": ["a search for a fragment's poses with the learned potential PET-MAD (71 atoms): 850 s on 16 vCPUs (Intel Xeon).", "relaxations with a learned potential, and not DFT (71 atoms): 12 s on one shared H100.", "rev-vdW-DF2 relaxation of a slab, 6 runs (64 to 71 atoms): 82 to 222 s each on 16 vCPUs (AMD EPYC, Intel Xeon).", "rev-vdW-DF2 single point on a slab, with a search for lower electronic states, 3 runs (64 to 71 atoms): 138 to 294 s each on 16 vCPUs (AMD EPYC, Intel Xeon).", "r²SCAN+rVV10 single point on a slab, with a search for lower electronic states, 2 runs (64 to 71 atoms): 241 to 582 s each on 16 vCPUs (AMD EPYC).", "optB88-vdW single point on a slab, with a search for lower electronic states, 2 runs (64 to 71 atoms): 277 to 321 s each on 16 vCPUs (Intel Xeon).", "RPBE single point on a slab, with a search for lower electronic states, 2 runs (64 to 71 atoms): 117 to 124 s each on 16 vCPUs (AMD EPYC).", "rev-vdW-DF2 force constants of an adsorbate by finite differences in the DFT code, 2 runs (71 atoms): 529 to 541 s each on 16 vCPUs (AMD EPYC)."]}